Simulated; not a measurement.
{"formula": "RbK2GdF6", "space_group": "C2/m", "property": "orbital make-up of the electronic states", "method": {"name": "r²SCAN, with Löwdin's projections of the states", "program": "our DFT code", "known_error": "In our tests on 61 crystals, our DFT code and VASP agreed within 0.05 eV on a centre and 1 point on a share nine times in ten, but another choice of orbitals often changes a share by 10 to 60% of itself, and typically moves a centre by 0.1 eV, or by 0.3 for an early metal's d and 0.7 for a metal's p."}, "notes": ["Our DFT code projects the states on free atoms' orbitals, made orthogonal by Löwdin's method, and our own script averages over energy, so counts and shares are approximate.", "A shell's centre is the mean energy of the middle 80% of its filled states, over all its element's atoms, and its marks are the means around their 10% and 90% points. Its count includes its share of the bonds, so a formally empty shell has one too.", "What a shell has below the lowest energy that is counted, as in the 2s bands of N, O and F, is left out, so its count can be short.", "r²SCAN puts Gd's filled 4f states about 3 eV too high, and its empty ones too low.", "Energies are from the valence-band top, and states are counted down to −12 eV, or −17 for Rb 4p and K 3p. A shell may have gaps between its marks, so its centre is a mean and needn't be a level. Weight in a distant band can pull a mark far out, and the centre too.", "The shares of the highest filled and the lowest empty state are means over any states that are degenerate with them. Those within 0.3 eV can differ, since a flatter band nearby can outweigh that state.", "The rest of the states lies in shells that aren't named, such as most elements' outer s, or in no orbital, as between the atoms. At the lowest empty state it is so large that the named shells are a poor description. Most metals' empty p shells aren't projected on, so their neighbours' counts and shares take in part of that weight.", "The d shell of Gd is wide enough to take in part of the neighbours' states, so its weight in the filled states can be too high.", "These states are calculated without spin–orbit coupling, which would split Gd 4f and Rb 4p.", "The remaining notes are on the crystal's structure and ground state.", "The gap of a halide in r²SCAN is typically 25 to 35% too narrow, by our tests.", "r²SCAN can choose the wrong magnetic order, or give one to a crystal that really has none."], "caution": "The crystal's structure or ground state is in some doubt; see the notes after the results.", "structure": {"cell": {"a": 11.291, "b": 6.633, "c": 6.584, "beta": 123.82}, "sites": [["Rb", "2a", 0, 0, 0], ["K", "4i", 0.2471, 0, 0.7111], ["Gd", "2d", 0, 0.5, 0.5], ["F", "4i", 0.2898, 0, 0.143], ["F", "8j", 0.0833, 0.2686, 0.3672]], "relaxed_in": "r²SCAN", "starting_structure": "a calculated one from the Open Quantum Materials Database"}, "values": {"filled_shells": {"Rb 4p": {"electrons_per_atom": 6.0, "centre_eV": -7.32, "lower_mark_eV": -7.4, "upper_mark_eV": -7.1}, "K 3p": {"electrons_per_atom": 6.0, "centre_eV": -10.41, "lower_mark_eV": -10.5, "upper_mark_eV": -10.4}, "Gd 5d": {"electrons_per_atom": 1.0, "centre_eV": -1.99, "lower_mark_eV": -2.3, "upper_mark_eV": -1.7}, "Gd 4f": {"electrons_per_atom": 7.1, "centre_eV": -0.64, "lower_mark_eV": -1.6, "upper_mark_eV": -0.1}, "F 2p": {"electrons_per_atom": 5.7, "centre_eV": -1.44, "lower_mark_eV": -2.1, "upper_mark_eV": -0.8}}, "shares_within_0.3_eV_of_the_valence_band_top_percent": {"Gd 4f": 62, "F 2p": 37, "the rest": 2}, "shares_within_0.3_eV_of_the_conduction_band_bottom_percent": {"Gd 4f": 92, "the rest": 7}, "shares_of_the_highest_filled_state_percent": {"Gd 4f": 56, "F 2p": 42, "the rest": 1}, "shares_of_the_lowest_empty_state_percent": {"Gd 5d": 1, "the rest": 98}, "other_spins_edge_below_the_valence_band_top_eV": 0.78, "other_spins_edge_above_the_conduction_band_bottom_eV": 0.07, "top_and_bottom_have_opposite_spins": false}, "ground_state": {"method": "r²SCAN", "program": "our DFT code", "energy_above_hull_meV_per_atom": 54, "magnetic_order": "ferromagnetic", "kind_of_order_is_decided_in_this_method": false}, "notes_on_the_results": {"notes": ["The highest energy at which Rb 4p holds most of the states is −7.26 eV, and the next band begins 4.80 eV above that. The highest energy at which K 3p holds most of the states is −10.31 eV, and the next band begins 2.95 eV above that.", "The remaining notes are on the crystal's structure and ground state.", "The magnetic order is undecided, since the lowest states are too close to rank with confidence.", "The gap depends on the order: in r²SCAN and on the same k-points, another state, with opposed spins and no net moment, has a gap that is 0.06 eV wider."]}, "run_times": {"this_property": ["Our DFT code, r²SCAN single point with density of states (10 atoms, 5×5×5 k-mesh, 10×10×10 k-mesh for the density of states, spin-polarised): 83 s on 16 vCPUs (Intel Xeon)."]}}